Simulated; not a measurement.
{"formula": "Zn2O(SO4)", "space_group": "C2/m", "property": "elastic stiffness", "method": {"name": "r²SCAN, from the stresses under strains of about 1% with the atoms relaxed, at 0 K", "program": "dft", "known_error": "In our tests of r²SCAN on semiconductors and insulators without moments, the bulk modulus was typically 6% from the measured one (167 crystals), and the shear modulus 4%, mostly too high (57)."}, "notes": ["The constants are the independent ones, in Voigt's notation, with x along a and y in the plane of a and b.", "The first three moduli are a polycrystal's, as Hill's means of Reuss's and Voigt's bounds, and they give the sound speeds and the Debye temperature. The hydrostatic bulk modulus is a single crystal's, in the limit of zero pressure. The minimum conductivity is Cahill's estimate of what vibrations alone would carry in the same solid fully disordered, at high temperature, and isn't the crystal's.", "An elastically stable crystal can still have unstable vibrations.", "The remaining notes are on the crystal's structure and ground state.", "The gap in r²SCAN is typically 20 to 30% too narrow, by our tests."], "caution": "Some of these results are doubtful; see the notes after them.", "structure": {"cell": {"a": 9.685, "b": 6.172, "c": 7.626, "beta": 119.27}, "sites": [["Zn", "4e", 0.25, 0.25, 0], ["Zn", "4i", 0.0718, 0, 0.2184], ["S", "4i", 0.3886, 0, 0.6877], ["O", "4i", 0.1539, 0, 0.0294], ["O", "4i", 0.2811, 0, 0.4711], ["O", "4i", 0.3023, 0, 0.8028], ["O", "8j", -0.006, 0.3058, 0.7433]], "relaxed_in": "r²SCAN", "starting_structure": "a calculated one from the Open Quantum Materials Database"}, "values": {"bulk_modulus_GPa": 62.9, "shear_modulus_GPa": 28.1, "young_modulus_GPa": 73.4, "poisson_ratio": 0.31, "elastically_stable": true, "elastic_constants_GPa": {"C11": 100, "C12": 45.5, "C13": 43.8, "C22": 171, "C23": 63.4, "C33": 119, "C44": 27.5, "C55": 29.9, "C66": 30.5, "C15": 12.7, "C25": 39.9, "C35": 33.9, "C46": 16.4}, "density_g_per_cm3": 4.06, "hydrostatic_bulk_modulus_GPa": 48.4, "bulk_modulus_bounds_GPa": [48.4, 77.3], "shear_modulus_bounds_GPa": [22.8, 33.4], "universal_anisotropy_index": 2.9, "bulk_over_shear_modulus": 2.24, "young_moduli_along_x_y_z_GPa": [80.1, 108, 70.8], "linear_compressibilities_along_x_y_z_per_TPa": [6.07, 5.64, 8.91], "longitudinal_sound_speed_km_per_s": 4.97, "transverse_sound_speed_km_per_s": 2.63, "mean_sound_speed_km_per_s": 2.94, "debye_temperature_K": 378, "minimum_lattice_thermal_conductivity_W_per_m_K": 1.1}, "ground_state": {"method": "r²SCAN", "program": "dft", "energy_above_hull_meV_per_atom": 14, "magnetic_order": "none"}, "notes_on_the_results": {"notes": ["The crystal is so anisotropic that its polycrystal's moduli are only a rough guide."]}, "run_times": {"this_property": ["r²SCAN relaxation in a fixed cell for the elastic constants, 9 runs (16 atoms, 100 k-points): from 9 s (2 steps) to 19 s (6 steps) on 16 vCPUs (AMD EPYC), summing to 2.3 min."]}}